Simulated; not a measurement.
{"material": "amorphous Al₂SiO₅", "defect": "P in place of Si", "method": "These results are calculated by density functional theory, in the hybrid HSE06 unless a key names another functional. The film is modelled by 6 periodic cells, with no surface, which were chosen from 8 for a low energy, a wide gap and few dangling bonds. First the learned potential PET-MAD-S 1.6 quenched them from the melt at about 70 K/ps, with springs to keep hot anions from pairing. r²SCAN then aged each by keeping whichever of over 100 local disturbances lowered it, and r²SCAN+rVV10 relaxed it to zero stress. Plain r²SCAN then relaxed its atoms once more. Each site is a random Si atom of a cell. The film only relaxes about the defect, and isn't melted or annealed with it, so an impurity that was there during growth may be bonded otherwise. Our plane-wave PAW DFT code relaxed each charge at fixed volume and spin, first in r²SCAN (500 eV) from distorted starts and from the neighbouring charges' structures, and then in HSE06 (450 eV) from the best of those, at the k-point (¼, ¼, ¼), with Γ too for the band edges. Spin–orbit coupling and zero-point motion are left out. Charged cells have Kumagai and Oba's correction, and vertical levels that of Gake et al., both in our own code, with the film's dielectric constants from perturbation theory in r²SCAN, at Γ in one to three of its cells.", "known_error": "In our tests, mostly on vacancies, H and main-group guests in oxides and nitrides, a site's thermodynamic level in HSE06 moved by 0.05 eV in VASP at the same structures (root mean square), by 0.2 in a cell four times as large, and by 0.2 with 60% more starts, which moved a mean of six sites by 0.1. Most hardly moved, and a few by 1 eV or more. Those starts moved HSE06's vertical levels by 0.4 eV, and formation energies in both HSE06 and r²SCAN by 0.2, apart from two sites in Si₃N₄. Where we compared them, HSE06's gaps of such cells lay from about 1.5 eV under measured ones (SiO₂ and AlN) to about 1 over (Nb₂O₅), so whether a level near an edge is in a real film's gap isn't settled.", "check_against_measurements": "In HSE06, eleven vertical levels in amorphous oxides were 0.9 eV from measured absorption, photoemission and detrapping energies (root mean square), which misses our bar of 0.6, though an absorption also has the attraction that these leave out. The error in a change was 1.2 eV, against 2.1 for predicting none. HSE06's thermodynamic levels in two silicate glasses failed against redox potentials in melts: under 80% of pairs were in order, and changes were worse than predicting none. A melt compensates each charge and these cells don't, and the errors follow the defect's charge, by about 1 eV for each unit.", "warnings": ["Some of these results are doubtful; see the notes after them."], "definitions": "A level is the Fermi level at which two relaxed charges are equal in energy, whatever barrier lies between them. A vertical level keeps the atoms of its first charge, and has no attraction between electron and hole. Each method's edges are its own highest filled and lowest empty levels of the same cell with nothing added. They can be tail states, and they and the film's own traps can lie on the miscoordinated atoms that a fast quench leaves. U is the level at which a charge gains an electron less that at which it loses one. It is given only at sites where every carrier is on or beside the defect, and the spin on the P changes in both steps with no bond between anions made or broken, so its mean needn't be the difference of the mean levels. A carrier counts as spread if under about half of it lies in a sphere of 15 atoms' volume. So small a cell can't hold a shallow, hydrogen-like state. A state with no unpaired electron is spin-restricted. Each method has its own state of each charge, which is the lowest that it found, except that one with a spread carrier has to be 0.7 eV lower to count, and one with a carrier trapped elsewhere 0.5 eV. Charges that weren't tried can be lower, as the film itself can trap further carriers. A bond is any contact within 0.45 Å of the covalent radii's sum that no third atom bridges at over 80°. Formation energies have the Fermi level at the method's own valence edge, and exchange atoms with black P and Si. They leave out what the glass itself gained, where undoing the defect shows a gain. If the P held all the change, its formal valence would be the charge plus 4. An atom's spin or share is that in its Voronoi cell.", "charges_tried": ["+1", "0", "−1"], "site": "1 of 6", "place_angstrom": [6.39, 7.7, 4.22], "bonds_of_the_Si_that_was_there_in_r2scan": "O at 1.62, O at 1.63, O at 1.64, O at 1.65 Å", "the_host_cells_atoms_by_number_of_bonds_in_r2scan": {"Al": {"4": 12, "5": 13, "6": 3}, "O": {"2": 24, "3": 45, "4": 1}, "Si": {"4": 14}}, "structure_before_relaxing_made_from_the_r2scan_host": {"lattice_angstrom": [[10.888, -0.079, 0.118], [-0.082, 11.377, -0.015], [0.118, -0.008, 10.495]], "positions_angstrom": {"Al1": [5.5, 3.49, 6.56], "Al2": [3.25, 6.73, 4.83], "Al3": [6.66, 0.63, 7.4], "Al4": [4.6, 1.28, 4.13], "Al5": [5.58, 9.27, 8.54], "Al6": [2.95, 8.2, 7.09], "Al7": [7.07, 10.8, 4.66], "Al8": [3.41, 3.93, 8.96], "Al9": [7.32, 7.3, 9.79], "Al10": [5.55, 6.61, 2.05], "Al11": [2.22, 10.09, 4.27], "Al12": [3.29, 8.35, 0.02], "Al13": [9.61, 1.82, 4.29], "Al14": [3.8, 2.05, 1.01], "Al15": [4.62, 9.95, 5.51], "Al16": [9.02, 7.96, 2.28], "Al17": [9.33, 3.24, 0.22], "Al18": [4.74, 3.98, 3.48], "Al19": [0.73, 3.46, 8.5], "Al20": [0.29, 7.69, 0.63], "Al21": [0.45, 5.85, 3.08], "Al22": [9.62, 0.6, 8.81], "Al23": [5.57, 4.76, 10.39], "Al24": [9.42, -0.14, 6.18], "Al25": [1.47, 1.46, 10.24], "Al26": [2.8, 3.67, 5.83], "Al27": [2.96, 6.21, 1.85], "Al28": [4.69, -0.07, 9.98], "O29": [5.91, 11.35, 5.91], "O30": [1.87, 6.25, 0.49], "O31": [9.1, 10.78, 9.96], "O32": [1.72, 8.86, 0.59], "O33": [4.51, 9.3, 7.14], "O34": [0.99, 4.33, 2.47], "O35": [4.35, 5.15, 2.04], "O36": [3.22, 8.73, 5.03], "O37": [10.42, 9.11, 1.55], "O38": [6.43, 4.31, 2.99], "O39": [10.54, 5.6, 7.31], "O40": [1.7, 6.98, 6.1], "O41": [3.65, 11.17, 4.59], "O42": [5.31, 0.79, 0.88], "O43": [8.51, 4.02, 7.63], "O44": [0.67, 11.32, 0.34], "O45": [1.83, 0.62, 6.98], "O46": [5.75, 11.18, 8.64], "O47": [1.2, 3.31, 6.74], "O48": [8.55, 3.14, 4.03], "O49": [3.86, 3.46, 7.25], "O50": [7.46, 1.96, 1.91], "O51": [10.23, 4.3, 9.44], "O52": [8.65, 0.37, 4.58], "O53": [5.95, 7.41, 8.39], "O54": [0.13, 1.73, 8.78], "O55": [10.65, 5.82, 4.75], "O56": [7.1, 9.13, 9.48], "O57": [8.29, 8.26, 0.65], "O58": [6.04, 5.1, 6.8], "O59": [0.31, 7.16, 9.46], "O60": [4.07, 7.54, 1.37], "O61": [4.59, 5.35, 8.96], "O62": [3.29, 0.87, 10.16], "O63": [10.76, 2.5, 0.82], "O64": [1.71, 10.34, 2.67], "O65": [2.11, 6.65, 3.3], "O66": [5.18, 2.76, 5.01], "O67": [10.33, 6.69, 2.04], "O68": [6.23, 6.29, 0.43], "O69": [0.82, 10.29, 5.3], "O70": [8.49, 6.39, 8.93], "O71": [5.0, 6.9, 3.96], "O72": [6.0, 9.29, 4.45], "O73": [4.32, 2.37, 2.73], "O74": [2.09, 2.12, 1.46], "O75": [2.94, 7.51, 8.95], "O76": [10.37, 10.71, 7.55], "O77": [4.47, 9.56, 9.96], "O78": [8.22, 9.8, 5.94], "O79": [1.95, 5.09, 8.53], "O80": [2.09, 2.92, 9.43], "O81": [8.64, 4.15, 1.52], "O82": [7.24, 10.61, 1.37], "O83": [10.53, 1.4, 5.81], "O84": [4.4, 3.42, 10.45], "O85": [9.08, 8.65, 3.85], "O86": [10.01, 7.87, 6.25], "O87": [4.07, 6.78, 6.61], "O88": [3.51, 4.82, 4.71], "O89": [7.44, 7.35, 5.41], "O90": [6.46, 2.4, 7.64], "O91": [2.37, 2.19, 4.96], "O92": [6.1, 0.36, 3.41], "O93": [8.39, 0.65, 7.43], "O94": [6.95, 4.0, 9.73], "O95": [1.82, 9.41, 7.62], "O96": [7.05, 7.41, 2.75], "O97": [10.97, 1.81, 3.29], "O98": [8.54, 2.11, 9.55], "Si99": [5.19, 6.17, 7.63], "Si100": [6.59, 0.62, 1.87], "Si101": [9.37, 5.23, 8.34], "Si102": [0.11, 6.65, 5.99], "Si103": [1.21, 1.78, 6.04], "Si104": [7.61, 3.11, 8.62], "Si105": [8.76, 8.36, 5.39], "Si106": [0.76, 2.8, 2.06], "Si107": [1.0, 10.53, 6.9], "Si108": [7.76, 3.45, 2.67], "Si109": [1.74, 6.44, 9.34], "Si110": [7.97, 9.81, 0.13], "Si111": [0.88, 10.13, 1.33], "P112": [6.39, 7.7, 4.22]}}, "gap_in_hse06_ev": 5.77, "gap_in_r2scan_ev": 4.63, "levels": [{"charges": "+1/0", "above_valence_edge_in_hse06_ev": 4.96, "below_conduction_edge_in_hse06_ev": 0.82, "above_valence_edge_in_r2scan_ev": 3.92}, {"charges": "0/−1", "above_valence_edge_in_hse06_ev": 3.4, "below_conduction_edge_in_hse06_ev": 2.37, "above_valence_edge_in_r2scan_ev": 2.63}, {"charges": "+1/−1", "above_valence_edge_in_hse06_ev": 4.18, "below_conduction_edge_in_hse06_ev": 1.59, "above_valence_edge_in_r2scan_ev": 3.28}], "vertical_levels": [{"from_charge": "0", "to_charge": "+1", "above_valence_edge_in_hse06_ev": 1.41, "below_conduction_edge_in_hse06_ev": 4.36}, {"from_charge": "0", "to_charge": "−1", "above_valence_edge_in_hse06_ev": 6.16, "below_conduction_edge_in_hse06_ev": -0.39, "notes_on_hse06": ["Here it lies within the conduction band."]}, {"from_charge": "−1", "to_charge": "0", "above_valence_edge_in_hse06_ev": 0.85, "below_conduction_edge_in_hse06_ev": 4.92}], "u_by_charge_in_hse06_ev": {"0": -1.55}, "states_in_hse06": [{"charge": "+1", "unpaired_electrons": 0, "lowest_of_the_charges_tried_at_fermi_levels": "below 4.18 eV", "formation_energy_in_r2scan_ev": 0.37, "correction_included_in_hse06_ev": 0.18, "bonds_of_the_added_P": "O at 1.51, O at 1.53, O at 1.55, O at 1.55 Å", "unpaired_electrons_tried_in_either_method": [0], "starts": {"HSE06": 1, "r²SCAN": 7}, "largest_force_ev_per_angstrom": 0.009, "relaxed_positions_of_atoms_that_moved_over_0.15_angstrom": {"Al4": [4.06, 1.49, 4.3], "Al10": [5.45, 6.54, 1.94], "Al16": [9.25, 8.07, 2.15], "Al20": [0.43, 7.69, 0.57], "Al27": [2.85, 6.09, 1.88], "O34": [1.22, 4.51, 2.28], "O71": [4.92, 6.92, 4.2], "O85": [8.99, 8.58, 3.73], "O86": [9.87, 7.75, 6.13], "O89": [7.28, 7.38, 5.24], "O96": [6.72, 7.49, 2.78], "O97": [11.04, 2.21, 3.42], "Si106": [0.82, 2.95, 2.02], "P112": [6.2, 7.74, 4.2]}}, {"charge": "0", "unpaired_electrons": 1, "carriers": "on or beside the defect", "formation_energy_in_r2scan_ev": 4.29, "bonds_of_the_added_P": "O at 1.59, O at 1.64, O at 1.65, O at 1.73 Å", "atoms_with_most_spin": [{"atom": "P112", "spin": 0.53}, {"atom": "O71", "spin": 0.18, "from_the_added_atom_angstrom": 1.7, "bonds": "P at 1.73, Al at 1.88, Al at 1.91 Å"}, {"atom": "O89", "spin": 0.12, "from_the_added_atom_angstrom": 1.6, "bonds": "Si at 1.63, P at 1.64 Å"}], "unpaired_electrons_tried_in_either_method": [1], "starts": {"HSE06": 1, "r²SCAN": 11}, "largest_force_ev_per_angstrom": 0.007, "relaxed_positions_of_atoms_that_moved_over_0.15_angstrom": {"Al16": [9.21, 8.07, 2.24], "O71": [4.76, 7.01, 3.82], "O85": [9.12, 8.79, 3.77], "O86": [10.14, 7.94, 6.13], "O89": [7.63, 7.36, 5.35], "O96": [6.9, 7.34, 3.0], "Si105": [8.86, 8.43, 5.3], "P112": [6.28, 7.54, 4.45]}}, {"charge": "−1", "unpaired_electrons": 0, "carriers": "on or beside the defect", "lowest_of_the_charges_tried_at_fermi_levels": "above 4.18 eV", "formation_energy_in_r2scan_ev": 6.92, "correction_included_in_hse06_ev": 0.23, "bonds_of_the_added_P": "O at 1.61, O at 1.62, O at 1.74 Å", "unpaired_electrons_tried_in_either_method": [0, 2], "starts": {"HSE06": 1, "r²SCAN": 17}, "largest_force_ev_per_angstrom": 0.053, "relaxed_positions_of_atoms_that_moved_over_0.15_angstrom": {"Al2": [3.15, 6.67, 4.73], "Al10": [5.54, 6.76, 2.07], "Al16": [9.21, 8.07, 2.24], "Al20": [0.46, 7.63, 0.68], "Al23": [5.46, 4.78, 10.57], "Al27": [3.13, 6.41, 2.0], "O34": [0.8, 4.21, 2.56], "O35": [4.38, 5.07, 1.74], "O57": [8.24, 8.32, 0.78], "O60": [4.17, 7.62, 1.17], "O65": [1.9, 6.63, 3.25], "O71": [4.35, 6.8, 3.42], "O72": [6.13, 9.19, 4.57], "O85": [9.17, 8.82, 3.77], "O86": [10.25, 7.99, 6.14], "O89": [7.79, 7.37, 5.42], "O96": [6.91, 7.34, 3.08], "O97": [10.92, 1.62, 3.21], "Si105": [8.97, 8.47, 5.31], "P112": [6.41, 7.48, 4.61]}}], "notes_on_the_results": {"warnings": ["HSE06 often shares a hole between two O in silica, as at five of our six sites of Al there, where spin resonance finds it on one."]}}